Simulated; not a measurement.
{"formula": "CuC2S2O6F6", "space_group": "P-1", "property": "Raman spectrum", "method": {"name": "harmonic modes at Γ, from force constants by displacements in r²SCAN+rVV10, and Raman tensors by perturbation theory in PBEsol, with Placzek's formula for a powder's areas at 532 nm and 300 K, off resonance", "program": "The DFT code, with our own scripts for the modes, their symmetries and their areas", "known_error": "In our tests on 11 magnets with a gap, ten of them with a U, half of 62 measured Raman lines were met within 1.2%, and nine in ten within 3.8%."}, "notes": ["Strongest means of largest area. Widths aren't calculated, and a narrow line may stand taller.", "At third order the DFT code takes a magnet only in a GGA without a U, whose gap is usually far too narrow, and the response may then be several times too large. So the lines' areas, the permittivity and any longitudinal frequency are unsettled, and nothing that rests on them counts as a value.", "Only a few kinds of bond are examined in naming a mode's motion, so it may also stretch others.", "Scattering by magnons is left out.", "The remaining notes are on the crystal's structure and ground state.", "r²SCAN binds monovalent Cu in oxides too weakly against divalent Cu and the metal, by about 0.1 eV for each Cu atom in our test against measurement. So it makes Cu₂O unstable against CuO and Cu, though the real one is stable.", "Without a U, the gap in r²SCAN+rVV10 of a compound with moments on an open d shell can be several times too narrow.", "r²SCAN+rVV10 can choose the wrong magnetic order, or give one to a crystal that really has none."], "caution": "Some of these results are doubtful; see the notes after them.", "structure": {"cell": {"a": 4.723, "b": 4.868, "c": 10.525, "alpha": 87.84, "beta": 77.39, "gamma": 61.93}, "sites": [["Cu", "1a", 0, 0, 0], ["C", "2i", 0.4438, 0.7936, 0.336], ["S", "2i", 0.4492, 0.2722, 0.8437], ["O", "2i", 0.1393, 0.2574, 0.8815], ["O", "2i", 0.2747, 0.994, 0.1171], ["O", "2i", 0.4189, 0.5745, 0.869], ["F", "2i", 0.1607, 0.7896, 0.3825], ["F", "2i", 0.3194, 0.4334, 0.6162], ["F", "2i", 0.4133, 0.0675, 0.3706]], "relaxed_in": "r²SCAN+rVV10", "starting_structure": "a measured one from the Crystallography Open Database"}, "values": {"lines_allowed_by_symmetry": 24, "strongest_line_cm-1": null, "strongest_line_percent_of_area": null, "strongest_line_efficiency_1e-9_per_cm_per_sr": null, "total_efficiency_1e-9_per_cm_per_sr": null, "lines": [{"frequency_cm-1": 50, "symmetry": "Ag", "area_percent_of_strongest": null, "kinetic_energy_and_motion": "F 79%; shifts CF₃ groups"}, {"frequency_cm-1": 60, "symmetry": "Ag", "area_percent_of_strongest": null, "kinetic_energy_and_motion": "F 79%; shifts CF₃ groups"}, {"frequency_cm-1": 77, "symmetry": "Ag", "area_percent_of_strongest": null, "kinetic_energy_and_motion": "F 99%; turns CF₃ groups"}, {"frequency_cm-1": 100, "symmetry": "Ag", "area_percent_of_strongest": null, "kinetic_energy_and_motion": "O 53%, S 24%, F 22%; shifts SO₃ groups"}, {"frequency_cm-1": 111, "symmetry": "Ag", "area_percent_of_strongest": null, "kinetic_energy_and_motion": "O 60%, S 25%; shifts SO₃ groups"}, {"frequency_cm-1": 141, "symmetry": "Ag", "area_percent_of_strongest": null, "kinetic_energy_and_motion": "F 43%, O 32%, S 17%"}, {"frequency_cm-1": 217, "symmetry": "Ag", "area_percent_of_strongest": null, "kinetic_energy_and_motion": "O 56%, F 40%; turns SO₃ groups"}, {"frequency_cm-1": 234, "symmetry": "Ag", "area_percent_of_strongest": null, "kinetic_energy_and_motion": "O 55%, F 42%"}, {"frequency_cm-1": 262, "symmetry": "Ag", "area_percent_of_strongest": null, "kinetic_energy_and_motion": "O 72%, F 25%; turns SO₃ groups"}, {"frequency_cm-1": 339, "symmetry": "Ag", "area_percent_of_strongest": null, "kinetic_energy_and_motion": "O 49%, F 41%"}, {"frequency_cm-1": 354, "symmetry": "Ag", "area_percent_of_strongest": null, "kinetic_energy_and_motion": "F 47%, O 45%"}, {"frequency_cm-1": 381, "symmetry": "Ag", "area_percent_of_strongest": null, "kinetic_energy_and_motion": "O 63%, F 24%"}, {"frequency_cm-1": 516, "symmetry": "Ag", "area_percent_of_strongest": null, "kinetic_energy_and_motion": "F 49%, O 39%"}, {"frequency_cm-1": 520, "symmetry": "Ag", "area_percent_of_strongest": null, "kinetic_energy_and_motion": "F 50%, O 41%"}, {"frequency_cm-1": 576, "symmetry": "Ag", "area_percent_of_strongest": null, "kinetic_energy_and_motion": "F 45%, O 35%"}, {"frequency_cm-1": 583, "symmetry": "Ag", "area_percent_of_strongest": null, "kinetic_energy_and_motion": "O 43%, F 38%"}, {"frequency_cm-1": 637, "symmetry": "Ag", "area_percent_of_strongest": null, "kinetic_energy_and_motion": "S 44%, O 41%; bends SO₃ groups"}, {"frequency_cm-1": 765, "symmetry": "Ag", "area_percent_of_strongest": null, "kinetic_energy_and_motion": "F 75%; bends CF₃ groups"}, {"frequency_cm-1": 1060, "symmetry": "Ag", "area_percent_of_strongest": null, "kinetic_energy_and_motion": "O 71%; stretches S–O symmetrically"}, {"frequency_cm-1": 1117, "symmetry": "Ag", "area_percent_of_strongest": null, "kinetic_energy_and_motion": "O 51%, S 41%; stretches S–O antisymmetrically"}, {"frequency_cm-1": 1169, "symmetry": "Ag", "area_percent_of_strongest": null, "kinetic_energy_and_motion": "C 73%, F 24%; stretches C–F antisymmetrically"}, {"frequency_cm-1": 1171, "symmetry": "Ag", "area_percent_of_strongest": null, "kinetic_energy_and_motion": "C 71%, F 23%; stretches C–F antisymmetrically"}, {"frequency_cm-1": 1200, "symmetry": "Ag", "area_percent_of_strongest": null, "kinetic_energy_and_motion": "C 60%, F 18%; stretches C–F symmetrically"}, {"frequency_cm-1": 1266, "symmetry": "Ag", "area_percent_of_strongest": null, "kinetic_energy_and_motion": "O 55%, S 41%; stretches S–O antisymmetrically"}], "optical_modes_by_where_symmetry_allows_them": {"Raman": "24Ag", "infrared": "24Au"}, "mean_electronic_permittivity_in_PBEsol": null}, "ground_state": {"method": "r²SCAN+rVV10", "program": "dft", "energy_above_hull_meV_per_atom": 128, "magnetic_order": "antiferromagnetic"}, "notes_on_the_results": {"notes": ["Those differ slightly, which adds to the error of any difference between the runs, and can by itself fail a check.", "Its lines under 50 cm⁻¹ aren't counted among the strongest, in the shares or in the efficiencies. They lie close to the laser's own line, and their areas go nearly as the inverse square of an unsure frequency. As calculated, and in percent of the strongest line above 50 cm⁻¹, the area is 52 at 50 cm⁻¹.", "By the unsettled areas, the line of largest area above 50 cm⁻¹, at 1266 cm⁻¹ and of symmetry Ag, has an efficiency of 15748 × 10⁻⁹ per cm and steradian, and 25% of the area of all the lines above 50 cm⁻¹. Together, they have 63597 × 10⁻⁹ per cm and steradian.", "In the vibration at 1266 cm⁻¹, with the largest move of an atom taken as 0.1 Å, the first-order changes of length include 0.00 to +0.02 Å for C–F (1.33 Å long), −0.05 to +0.16 Å for S–O (1.44 to 1.47 Å long, and changing most at 1.44), −0.04 Å for C–S (1.85 Å long) and −0.07 to +0.02 Å for Cu–O (1.96 to 2.30 Å long, and changing most at 2.30).", "For the three strongest lines above 50 cm⁻¹ by the unsettled areas, the sites with at least 15% of the kinetic energy are: O3 (49%) and S (41%) in the Ag line at 1266 cm⁻¹; F2 (30%), F3 (26%) and F1 (23%) in the Ag line at 60 cm⁻¹; S (25%), O3 (22%), O2 (21%) and O1 (17%) in the Ag line at 111 cm⁻¹. An element's sites are numbered in the structure's order.", "The Raman tensors hadn't quite settled with the k-points and the real-space grids. The DFT code bounds their error by 18% of the largest entry, and a strength goes as their square.", "With a least direct gap of only 0.48 eV in PBEsol, the Raman strengths are rough, and in our test a gap of 1.2 eV gave ZnO the wrong strongest line. They grow fast as a gap narrows, so any error in the gap shows in them, and a laser of 2.33 eV that is near the real gap, or above it, gives other strengths, by resonance.", "In its harmonic spectrum, by frozen waves, a mode at Γ or on the zone's boundary is too soft, beside the calculation's noise, to be sure of its frequency or that it's real.", "The remaining notes are on the crystal's structure and ground state.", "Its volume ends 6% smaller than in the measured structure from which it began. The calculation leaves out thermal and zero-point expansion."]}, "run_times": {"this_property": ["r²SCAN+rVV10 finite-difference Γ-point phonons with their ground state (34 atoms, 72 k-points, spin-polarised): 5.9 h on 16 vCPUs (AMD EPYC).", "r²SCAN+rVV10 finite-difference Γ-point phonons with their ground state (34 atoms, 216 k-points, spin-polarised): 91 min on 16 vCPUs (Intel Xeon).", "PBEsol single point, 2 runs (34 atoms, spin-polarised): 12 s (30 k-points) and 12 s (96 k-points) on 16 vCPUs.", "PBEsol DFPT Raman tensors and χ⁽²⁾ with their ground state (34 atoms, 45 k-points, 96-point k-mesh for the field's response in a reduced basis, spin-polarised): 47 min on 32 vCPUs (AMD EPYC).", "PBEsol single point with band energies, 2 runs (34 atoms, 96 k-points, spin-polarised): 34 s (bands at 59 k-points) and 36 s (bands at 193 k-points) on 16 vCPUs.", "Together these used 145 vCPU-hours."]}}